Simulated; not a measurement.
{"formula": "NaNiF3", "space_group": "Pnma", "property": "Bader charges", "method": {"name": "r²SCAN+U (U = 2.4 eV on Ni), with Bader's analysis of the density", "program": "our DFT code", "known_error": "In our tests on over 100 crystals, our DFT code's and VASP's mean charges of an element differed by 0.01 e in the median, and by about 0.3 e at most, in perchlorates, where our DFT code's match a calculation with all the electrons."}, "notes": ["A Bader charge is not an oxidation state: in a salt it's usually smaller, and in an alloy it also counts how the atoms share the space.", "Our own script averages the atoms' charges, and gives any maximum of the density on a bond between two like atoms of a non-metal or metalloid to those atoms.", "The remaining notes are on the crystal's structure and ground state.", "In our tests on five chlorides and bromides, the gap in r²SCAN with a U was up to 1.5 eV too narrow. We have tested no fluoride, whose gap may be several eV too narrow.", "r²SCAN+U can choose the wrong magnetic order, or give one to a crystal that really has none."], "structure": {"cell": {"a": 5.539, "b": 7.652, "c": 5.325}, "sites": [["Na", "4c", 0.0622, 0.25, 0.4819], ["Ni", "4a", 0, 0, 0], ["F", "4c", 0.4633, 0.25, 0.6073], ["F", "8d", 0.1997, 0.5557, 0.6954]], "relaxed_in": "r²SCAN+U (U = 2.4 eV on Ni)", "starting_structure": "a measured one from the Crystallography Open Database"}, "values": {"mean_charges_e": {"Na": 0.91, "Ni": 1.49, "F": -0.8}, "mean_basin_volumes_Å3": {"Na": 7.9, "Ni": 8.7, "F": 13.3}}, "ground_state": {"method": "r²SCAN+U", "program": "our DFT code", "energy_above_hull_meV_per_atom": 0, "magnetic_order": "antiferromagnetic"}, "run_times": {"this_property": ["Our DFT code, r²SCAN+U single point with Bader charges (20 atoms, 200 k-points, spin-polarised): 48 s on 16 vCPUs (AMD EPYC)."]}}